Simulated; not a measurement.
{"formula": "PbFe2(AsO4)2(OH)2", "space_group": "C2/m", "property": "magnetic ordering temperature, exchange couplings and magnons", "method": {"name": "r²SCAN+U (U = 2.5 eV on Fe) fit to collinear orders' energies, with a classical Monte Carlo", "program": "The DFT code and UppASD 6.0.2", "known_error": "On oxides and fluorides with a U it was mostly too low, and came within a quarter of the measured ordering temperature for 7 of 9 in our first test but only 1 of 11 in a second, where it gave 0.1 to 2 times the measured one, and it was far too high for a ferromagnetic iodide."}, "notes": ["The couplings are from the energies of collinear orders, with the relaxed crystal held. 14 runs were made, in cells of up to 34 atoms. The k-meshes have 24 to 48 points.", "The Curie–Weiss temperature is much rougher than an ordering temperature, and can have the wrong sign where couplings compete.", "A coupling's neighbours are the number of such pairs that an atom of its first site has, on average.", "With the same couplings, quantum spins S would have mean-field and Curie–Weiss temperatures (S + 1)/S times as large as these classical ones.", "With a U the couplings and magnons may still be too strong. Classical spins order too low, which can hide that in the temperature.", "The values leave out spin–orbit coupling.", "The remaining notes are on the crystal's structure and ground state.", "In our tests on oxides, the gap in r²SCAN with a U missed measured ones by 0.5 eV on average, and was about as often too wide as too narrow.", "r²SCAN+U can choose the wrong magnetic order, or give one to a crystal that really has none."], "caution": "Some of these results are doubtful; see the notes after them.", "structure": {"cell": {"a": 9.109, "b": 6.23, "c": 7.624, "beta": 114.01}, "sites": [["Pb", "2a", 0, 0, 0], ["Fe", "4f", 0.25, 0.25, 0.5], ["H", "4i", 0.2156, 0, 0.7383], ["As", "4i", 0.4194, 0, 0.2155], ["O", "4i", 0.1776, 0, 0.5983], ["O", "4i", 0.283, 0, 0.991], ["O", "4i", 0.3121, 0, 0.3591], ["O", "8j", 0.0353, 0.2761, 0.269]], "relaxed_in": "r²SCAN+U (U = 2.5 eV on Fe)", "starting_structure": "a measured one from the Crystallography Open Database"}, "values": {"neel_temperature_K": 34, "mean_field_temperature_K": 119, "curie_weiss_temperature_K": -131, "model_keeps_the_order": true, "magnon_bandwidth_meV": 12, "fastest_magnon_speed_km_per_s": 5.7, "mean_spins_with_what_they_induce_μB": {"Fe": 5.0}, "chief_couplings": [{"pair": "Fe–Fe", "distance_Å": 3.12, "neighbours": 2, "spins": "opposed", "J_meV": -14.1}, {"pair": "Fe–Fe", "distance_Å": 4.55, "neighbours": 2, "spins": "parallel", "J_meV": -0.24}, {"pair": "Fe–Fe", "distance_Å": 5.52, "neighbours": 2, "spins": "opposed", "J_meV": -1.8}, {"pair": "Fe–Fe", "distance_Å": 5.52, "neighbours": 2, "spins": "opposed", "J_meV": -0.2}, {"pair": "Fe–Fe", "distance_Å": 6.23, "neighbours": 2, "spins": "parallel", "J_meV": -0.5}]}, "ground_state": {"method": "r²SCAN+U", "program": "dft", "energy_above_hull_meV_per_atom": 6, "magnetic_order": "antiferromagnetic"}, "notes_on_the_results": {"notes": ["They are fitted to E = −Σ J e·e over pairs of unit vectors, so a positive J favours parallel spins. There are 6 couplings, out to 7.1 Å, which take in those of longer bonds. Of the couplings, 1 is too small to tell from none, and taken as none. The fit misses the energies by 0.05 meV per spin, where those energies span 32 meV per spin.", "All of one atom's couplings add up to: Fe +30.7 meV. In such a sum each counts as positive where it favours this order. In the model, parallel spins lie 32 meV per spin above this order, with the structure held.", "In the model this order is stable against every small turn, so no spiral, canting or other order lies lower.", "In one direction its order has next to no stiffness, since its layers or chains are hardly coupled or since couplings cancel, and a lone layer or chain of such spins never quite orders. So the Monte Carlo's figure is only an estimate: the temperature at which the order spreads across the finite sample that was simulated, or across one of its layers. Whether and where the real crystal orders would depend on its anisotropy and on quantum fluctuations, which are left out.", "The magnons are from linear spin-wave theory without anisotropy. The long waves' speed in the slowest direction couldn't be settled."]}, "run_times": {"this_property": ["r²SCAN+U single point, 13 runs (spin-polarised): from 9 s to 18 s (both of those: 34 atoms, 24 k-points) on 16 vCPUs (AMD EPYC), summing to 2.7 min.", "r²SCAN+U single point (17 atoms, 48 k-points, spin-polarised): 19 s on 4 vCPUs (AMD EPYC).", "UppASD, classical Heisenberg Monte Carlo temperature scan with the model's ground state and spin waves (4 spins and 20 couplings per cell, supercells of some thousands of spins): 31 s on 16 vCPUs (AMD EPYC).", "Together these used 52 vCPU-minutes."]}}